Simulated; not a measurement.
{"formula": "Si", "crystal": "Si", "space_group": "Fd-3m", "property": "how much a point defect lowers the lattice thermal conductivity", "of": {"defect": "Al on Si's site", "site": "8a (0.125, 0.125, 0.125)", "charge": -1, "unpaired_electrons": 0, "guest's_distance_from_that_site_in_r²SCAN_Å": 0.0, "masses_amu": {"Al": 27.0, "Si": 28.1}, "1e20_per_cm3_as_percent_of_the_atoms": 0.2}, "series": ["Defects on Si's site in Si, at a charge of −1, as scatterers of heat", "Al on Si's site in Si, at each charge, as a scatterer of heat", "Al on Si's site in different crystals, at a charge of −1, as a scatterer of heat"], "method": {"programs": "VASP 6.6.1 for the forces, phono3py 4.13 for three-phonon scattering and the Boltzmann equation, FourPhonon 1.3 for four-phonon scattering, and our own scripts for the sum over the three lowest branches, isotope scattering (by Tamura's formula), relaxations, force constants and T-matrix", "steps": ["The defect's spin and starting structure were taken from a separate search of ours in VASP, among several structures.", "It was relaxed in r²SCAN in supercells of 64 and 216 sites, and from r²SCAN's structure in HSE06 and in PBEsol in 64, each at that method's own lattice constants, in a uniform background charge. Since one k-point can distort a defect in the small supercell, r²SCAN relaxed it there with 4 symmetric ones, and the force that one alone then leaves was taken out of the other two methods' relaxations. Its distances and stretching constants are given for the large supercell in r²SCAN, and for the small one in the other two.", "In each of those, force constants were calculated for the guest and its first neighbours, and for any far-moved or spin-bearing atoms and their neighbours, by moves of ±0.02 Å, with symmetry used for equivalent atoms. In r²SCAN's small supercell that was done for the nearest 17 atoms, out to about the second neighbours, and every method takes the outer ones' part from there. HSE06 and PBEsol take the change from the small supercell to the large one from r²SCAN. Further out, to about 11 Å, the change in the force constants comes from the defect's strain and the pure crystal's third-order constants.", "Each phonon's rate of scattering is the T-matrix's, which holds to all orders for one defect in an endless crystal (after Mingo and others, 2010). It's averaged over the defect's orientations, multiplied by the concentration, and added to the phonon's other rates. A rate that is given for a frequency is a weighted mean over the phonons within about 12% of it, each scaled to it as the fourth power (or within about 20% and as the square, for the pure crystal's). So near a sharp resonance it can be far from the rate at that very frequency. Mass and bonds interfere, so their separate parts don't add up to the whole. A resonance here is a frequency at which one scattering channel's phase shift rises through an odd multiple of π/2, where that channel scatters as strongly as it can. It may be sharp or very broad, and is counted only if the shift goes on by at least 0.1π before it falls back. The shifts are found with the crystal's spectrum smoothed over about 0.2% of its highest frequency, so a resonance that needs a sharper feature of that spectrum, such as a flat band's edge, isn't counted. In 200 tests on coarser grids of frequencies and wavevectors, 96% gave the same result within 3%. In the others the lowest resonance moved by up to 60%, or was found on only one grid.", "The pure crystal was relaxed in each method, at 0 K and with no thermal expansion. HSE06's was relaxed in r²SCAN with the hybrid's change in the forces and stress added, as found in a supercell of 64 atoms.", "Its harmonic force constants come from moving each atom by ±0.02 Å, in r²SCAN in a supercell of 216 atoms. HSE06's and PBEsol's are those, plus the method's own difference from r²SCAN in 64 atoms. Each supercell has one k-point, away from Γ, and a cutoff of 420 eV.", "Its third- and fourth-order constants were fitted to the forces in small, randomly shaken supercells, in r²SCAN and in PBEsol. HSE06 has no fit of its own. It takes r²SCAN's, with the third order multiplied by 1.02, the ratio of the two methods' cubic forces in one shaken supercell.", "The conductivity is the lattice's alone, with three-phonon, four-phonon and natural isotope scattering, and is a mean over directions unless one is named. Relaxation times were summed over a mesh of 29,791 wavevectors, except in the three lowest branches, which our own script summed over 6,000 distinct ones that crowd towards Γ. There the three- and four-phonon rates are interpolated, with the three-phonon ones near Γ calculated on meshes two and four times as fine. For longer waves than were calculated, both are taken to fall as the square of the frequency. What the full solution of the Boltzmann equation adds to the relaxation times' result was taken from a mesh of 9,261 wavevectors, and the tunnelling between branches was added."], "known_error": "This method missed our pass mark against measurements at 300 K. For 11 impurities that give few free carriers, r²SCAN's added thermal resistivity is typically off by a factor of 1.6, either way, where the mark was 1.5. The worst three are off by 2.5 to 3, and the conductivity itself typically by 22%. Of 21 pairs of their samples that differ clearly, 15 are in the right order. A twelfth impurity gave no result. It's much worse for dopants that give free carriers. For five in Si, 3C-SiC and GaN, the measured added resistivity is typically four times r²SCAN's, and can be far more, probably because the carriers' own scattering is left out. So these values aren't those of a crystal with that many free carriers. The change in the force constants is cut off beyond the nearest atoms, in every method alike. Against r²SCAN's own forces for a frozen sound wave, on ten dopants, that put the bonds' part of the scattering off by about 10% in the middle of the acoustic band, and by a typical factor of 1.5 (2.7 at worst) at the lowest frequencies tested, either way. Against published calculations of 12 defects, r²SCAN's added resistivity is within 40% for nine. For three shallow dopants it's about two to four times smaller than theirs, which we haven't explained."}, "results": {"r²SCAN": {"mean_conductivity_at_300_K_without_free_carriers_W_per_m_K": {"pure": 159, "1e17 per cm³": 159, "1e18 per cm³": 158, "1e19 per cm³": 155, "1e20 per cm³": 131, "1e21 per cm³": 78.7}, "defects_per_cm3_that_lower_it_by": {"a tenth": 4.5e+19, "half": 9.7e+20}, "with_1e20_defects_per_cm3": {"fall_at_300_K_percent": 18, "added_thermal_resistivity_at_300_K_m_K_per_kW": 1.4, "conductivity_at_300_K_with_part_of_the_scattering_W_per_m_K": {"the change of mass alone": 159, "the change of the bonds alone": 130}, "other_conductivities_W_per_m_K": {"at 200 K": {"pure": 285, "with_defects": 217}, "at 400 K": {"pure": 110, "with_defects": 95.0}, "at 600 K": {"pure": 67.1, "with_defects": 60.7}, "with boundaries that limit free paths to 20 nm, at 300 K": {"pure": 17.9, "with_defects": 16.3}, "with boundaries that limit free paths to 100 nm, at 300 K": {"pure": 46.2, "with_defects": 37.9}, "with boundaries that limit free paths to 1000 nm, at 300 K": {"pure": 95.0, "with_defects": 73.8}}, "below_which_half_of_the_heat_is_carried_by_relaxation_times_at_300_K": {"frequency_THz": {"pure": 3.1}, "free_path_nm": {"pure": 370}}, "mean_scattering_rates_of_phonons_at_300_K_per_ns": {"1 THz": {"by_the_defects": 0.018, "by_their_mass_alone": 4.1e-05, "by_their_bonds_alone": 0.018, "in_the_pure_crystal": 0.95}, "1.5 THz": {"by_the_defects": 0.094, "by_their_mass_alone": 0.00022, "by_their_bonds_alone": 0.094, "in_the_pure_crystal": 2.5}, "2 THz": {"by_the_defects": 0.33, "by_their_mass_alone": 0.00076, "by_their_bonds_alone": 0.33, "in_the_pure_crystal": 5.5}, "3 THz": {"by_the_defects": 3.3, "by_their_mass_alone": 0.0061, "by_their_bonds_alone": 3.4, "in_the_pure_crystal": 14}, "4 THz": {"by_the_defects": 40, "by_their_mass_alone": 0.042, "by_their_bonds_alone": 43, "in_the_pure_crystal": 41}, "6 THz": {"by_the_defects": 34, "by_their_mass_alone": 0.087, "by_their_bonds_alone": 35, "in_the_pure_crystal": 53}}}, "lowest_resonance": "none up to 8 THz, below which over 90% of the pure crystal's heat is carried", "the_guest's_neighbours": [{"to": "4 Si", "distance_Å": 2.41, "stretching_constant_eV_per_Å2": 7.5}], "Si's_neighbours_in_the_pure_crystal": [{"to": "4 Si", "distance_Å": 2.36, "stretching_constant_eV_per_Å2": 7.8}], "principal_stiffnesses_against_moving_that_atom_alone_eV_per_Å2": {"Al": [11.8, 11.8, 11.8], "Si in the pure crystal": [13.8, 13.8, 13.8]}}, "HSE06": {"mean_conductivity_at_300_K_without_free_carriers_W_per_m_K": {"pure": 167, "1e17 per cm³": 167, "1e18 per cm³": 167, "1e19 per cm³": 163, "1e20 per cm³": 137, "1e21 per cm³": 81.4}, "defects_per_cm3_that_lower_it_by": {"a tenth": 4.2e+19, "half": 9.1e+20}, "with_1e20_defects_per_cm3": {"fall_at_300_K_percent": 18, "added_thermal_resistivity_at_300_K_m_K_per_kW": 1.3, "conductivity_at_300_K_with_part_of_the_scattering_W_per_m_K": {"the change of mass alone": 167, "the change of the bonds alone": 136}, "other_conductivities_W_per_m_K": {"at 200 K": {"pure": 302, "with_defects": 227}, "at 400 K": {"pure": 116, "with_defects": 99.3}, "at 600 K": {"pure": 70.9, "with_defects": 63.7}, "with boundaries that limit free paths to 20 nm, at 300 K": {"pure": 18.1, "with_defects": 16.4}, "with boundaries that limit free paths to 100 nm, at 300 K": {"pure": 46.6, "with_defects": 37.8}, "with boundaries that limit free paths to 1000 nm, at 300 K": {"pure": 97.0, "with_defects": 74.3}}, "below_which_half_of_the_heat_is_carried_by_relaxation_times_at_300_K": {"frequency_THz": {"pure": 3.0}, "free_path_nm": {"pure": 440}}, "mean_scattering_rates_of_phonons_at_300_K_per_ns": {"1 THz": {"by_the_defects": 0.019, "by_their_mass_alone": 4e-05, "by_their_bonds_alone": 0.019, "in_the_pure_crystal": 0.88}, "1.5 THz": {"by_the_defects": 0.1, "by_their_mass_alone": 0.00022, "by_their_bonds_alone": 0.1, "in_the_pure_crystal": 2.3}, "2 THz": {"by_the_defects": 0.35, "by_their_mass_alone": 0.00075, "by_their_bonds_alone": 0.35, "in_the_pure_crystal": 5.0}, "3 THz": {"by_the_defects": 3.6, "by_their_mass_alone": 0.006, "by_their_bonds_alone": 3.8, "in_the_pure_crystal": 13}, "4 THz": {"by_the_defects": 46, "by_their_mass_alone": 0.042, "by_their_bonds_alone": 50, "in_the_pure_crystal": 39}, "6 THz": {"by_the_defects": 36, "by_their_mass_alone": 0.086, "by_their_bonds_alone": 37, "in_the_pure_crystal": 56}}}, "lowest_resonance": "none up to 7.9 THz, below which over 90% of the pure crystal's heat is carried", "the_guest's_neighbours": [{"to": "4 Si", "distance_Å": 2.41, "stretching_constant_eV_per_Å2": 7.8}], "Si's_neighbours_in_the_pure_crystal": [{"to": "4 Si", "distance_Å": 2.35, "stretching_constant_eV_per_Å2": 8.1}], "principal_stiffnesses_against_moving_that_atom_alone_eV_per_Å2": {"Al": [11.9, 11.9, 11.9], "Si in the pure crystal": [14.3, 14.3, 14.3]}}, "PBEsol": {"mean_conductivity_at_300_K_without_free_carriers_W_per_m_K": {"pure": 127, "1e17 per cm³": 127, "1e18 per cm³": 127, "1e19 per cm³": 123, "1e20 per cm³": 104, "1e21 per cm³": 63.7}, "defects_per_cm3_that_lower_it_by": {"a tenth": 4.2e+19, "half": "over 1e21"}, "with_1e20_defects_per_cm3": {"fall_at_300_K_percent": 18, "added_thermal_resistivity_at_300_K_m_K_per_kW": 1.7, "conductivity_at_300_K_with_part_of_the_scattering_W_per_m_K": {"the change of mass alone": 127, "the change of the bonds alone": 104}, "other_conductivities_W_per_m_K": {"at 200 K": {"pure": 231, "with_defects": 173}, "at 400 K": {"pure": 87.3, "with_defects": 74.9}, "at 600 K": {"pure": 52.9, "with_defects": 47.7}, "with boundaries that limit free paths to 20 nm, at 300 K": {"pure": 15.3, "with_defects": 13.8}, "with boundaries that limit free paths to 100 nm, at 300 K": {"pure": 36.2, "with_defects": 29.4}, "with boundaries that limit free paths to 1000 nm, at 300 K": {"pure": 73.1, "with_defects": 56.2}}, "below_which_half_of_the_heat_is_carried_by_relaxation_times_at_300_K": {"frequency_THz": {"pure": 2.6}, "free_path_nm": {"pure": 540}}, "mean_scattering_rates_of_phonons_at_300_K_per_ns": {"1 THz": {"by_the_defects": 0.03, "by_their_mass_alone": 5e-05, "by_their_bonds_alone": 0.03, "in_the_pure_crystal": 1.1}, "1.5 THz": {"by_the_defects": 0.16, "by_their_mass_alone": 0.00027, "by_their_bonds_alone": 0.16, "in_the_pure_crystal": 2.8}, "2 THz": {"by_the_defects": 0.6, "by_their_mass_alone": 0.001, "by_their_bonds_alone": 0.61, "in_the_pure_crystal": 6.3}, "3 THz": {"by_the_defects": 22, "by_their_mass_alone": 0.013, "by_their_bonds_alone": 24, "in_the_pure_crystal": 21}, "4 THz": {"by_the_defects": 77, "by_their_mass_alone": 0.072, "by_their_bonds_alone": 79, "in_the_pure_crystal": 66}, "6 THz": {"by_the_defects": 43, "by_their_mass_alone": 0.096, "by_their_bonds_alone": 44, "in_the_pure_crystal": 84}}}, "lowest_resonance": "none up to 7 THz, below which over 90% of the pure crystal's heat is carried", "the_guest's_neighbours": [{"to": "4 Si", "distance_Å": 2.41, "stretching_constant_eV_per_Å2": 7.5}], "Si's_neighbours_in_the_pure_crystal": [{"to": "4 Si", "distance_Å": 2.35, "stretching_constant_eV_per_Å2": 7.7}], "principal_stiffnesses_against_moving_that_atom_alone_eV_per_Å2": {"Al": [11.1, 11.1, 11.1], "Si in the pure crystal": [13.1, 13.1, 13.1]}}}, "agreement": "At 300 K, 1e20 of these defects per cm³ lower the mean conductivity by 18% in r²SCAN, 18% in HSE06 and 18% in PBEsol. So the methods roughly agree on the added resistivity, whose largest value is 1.29 times the smallest. Beside that of the Si that it replaces, the guest's mean stiffness is 15% lower in r²SCAN, 16% lower in HSE06 and 15% lower in PBEsol. In every method the change of the bonds alone scatters more than that of mass. None of them has a resonance in the range that was searched.", "structure": {"host": {"cell_in_Å": {"r²SCAN": {"a": 5.44}, "HSE06": {"a": 5.432}, "PBEsol": {"a": 5.436}}, "sites_in_r²SCAN": [["Si", "8a", 0.125, 0.125, 0.125]], "origin_choice": 2, "starting_structure": "a measured one from the Crystallography Open Database"}, "the_guest's_place_in_r²SCAN_as_fractions_of_the_cell": [0.125, 0.125, 0.125], "nearby_atoms_in_r²SCAN_in_Å_from_the_guest_with_x_along_a_and_y_in_the_plane_of_a_and_b": [["Al", 0.0, 0.0, 0.0], ["Si", 1.39, -1.39, 1.4], ["Si", 1.39, 1.4, -1.39], ["Si", -1.4, -1.39, -1.39], ["Si", -1.39, 1.39, 1.39], ["Si", -0.02, 2.73, 2.73], ["Si", -0.02, -2.73, -2.73], ["Si", -2.73, -2.73, -0.01], ["Si", -2.73, 0.02, 2.73], ["Si", 2.73, 2.73, -0.02], ["Si", 2.73, 0.02, -2.73], ["Si", 0.02, 2.73, -2.73], ["Si", -2.73, -0.01, -2.73], ["Si", -2.73, 2.73, 0.02], ["Si", 0.02, -2.73, 2.73], ["Si", 2.73, -2.73, 0.02], ["Si", 2.73, -0.01, 2.73]]}, "notes": {"on all the methods": ["These values are for this defect alone, spread at random, with no clusters or precipitates. The higher concentrations may be far more than the crystal can dissolve.", "A charged defect comes with free carriers or with other defects that balance its charge, and their own scattering is left out, as is any heat that carriers conduct. For a shallow dopant, the free carriers can scatter more than the dopant does.", "Spin–orbit coupling is left out.", "In r²SCAN, the added resistivity at 1e20 per cm³ changes by 1.7% without the finest mesh of wavevectors, by relaxation times, and by 5.2% if the second neighbours' own force constants come from the strain alone.", "The pure crystal's own force constants and scattering rates were calculated once beforehand, in 83 core-hours, which the runs below leave out.", "VASP prints its BRMIX warning once in a charged cell's first, rough run, since that starts from neutral atoms' density. That one is harmless."]}, "run_times": ["r²SCAN relaxation in VASP, 2 runs (64 to 216 atoms): 282 to 525 s each on 32 vCPUs (AMD EPYC).", "r²SCAN relaxation in VASP (64 atoms): 40 s on 16 vCPUs (Intel Xeon).", "r²SCAN force constants in VASP (64 atoms): 409 s on 16 vCPUs (Intel Xeon).", "the change in the force constants, and the supercell's stability, 4 runs: 2 to 3 s each on 4 vCPUs (AMD EPYC).", "r²SCAN force constants in VASP, 2 runs (216 atoms): 763 to 1,064 s each on 32 vCPUs (AMD EPYC, Intel Xeon).", "the T-matrix, and the Boltzmann equation in phono3py, 3 runs: 276 to 1,020 s each on 16 vCPUs (AMD EPYC, Intel Xeon).", "the scattering's phase shifts, for any resonances, 3 runs: 82 to 91 s each on 16 vCPUs (AMD EPYC).", "HSE06 relaxation in VASP (64 atoms): 202 s on 16 vCPUs (AMD EPYC).", "HSE06 force constants in VASP (64 atoms): 1,009 s on 16 vCPUs (AMD EPYC).", "PBEsol relaxation in VASP (64 atoms): 34 s on 16 vCPUs (AMD EPYC).", "PBEsol force constants in VASP (64 atoms): 173 s on 16 vCPUs (AMD EPYC)."]}